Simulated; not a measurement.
{"formula": "ZnCo2O4", "space_group": "Fd-3m", "property": "relaxed structure and formation energy", "method": {"name": "r²SCAN+U (U = 2.3 eV on Co)", "program": "dft", "known_error": "On oxides and halides with a U in our tests, it missed measured formation enthalpies by 0.03 eV per atom and volumes by 1% on average. Its competing phases and elements may have used any of our builds. Put on one zero, their energies agreed within 0.13 meV per atom in nine of ten, but about one magnetic run in fifty ended in another state."}, "notes": ["A learned potential took the relaxation's first steps, and DFT finished it. No distortion of lower symmetry was looked for, except any that an order of spins or orbitals brings, so the crystal may be unstable against one.", "The energies of the metals with a U, and of O₂, F₂ and Cl₂, each have a shift that is fitted to measured formation enthalpies.", "The formation energy is relative to hcp Zn, Co's fitted energy and O₂'s fitted energy.", "The relaxed crystal is itself among the listed phases, one from the Materials Project.", "In a compound of low-spin Fe, Co or Ni without moments, the gap in r²SCAN+U can be too wide as well as too narrow."], "values": {"formation_energy_eV_per_atom": -1.439, "energy_above_hull_meV_per_atom": 0, "band_gap_eV": 2.62, "gap_is_direct": false, "least_direct_gap_eV": 2.69, "density_g_per_cm3": 6.25, "volume_Å3_per_atom": 9.38, "magnetic_order": "none", "dimensions_of_bonding": 3, "is_polar": false, "nearest_neighbours_Å": {"Co–O": 1.91, "Zn–O": 1.94}, "neighbours": {"Zn": "4 O at 1.94 Å [ZnO₄ tetrahedron]", "Co": "6 O at 1.91 Å [CoO₆ octahedron, angles 83 to 97°]", "O": "3 Co at 1.91 Å and 1 Zn at 1.94 Å"}, "shortest_distances_of_other_pairs_Å": {"Co–Co": 2.85, "Zn–Co": 3.34, "Zn–Zn": 3.49}, "lowest_mixture_of_other_formulas": [{"formula": "Zn5Co19O32", "space_group": "R3m", "share_of_atoms": 0.842, "formation_energy_eV_per_atom": -1.39, "structure_is_from": "the Materials Project"}, {"formula": "ZnO", "space_group": "P6_3mc", "share_of_atoms": 0.135, "formation_energy_eV_per_atom": -1.71, "structure_is_from": "the Materials Project"}, {"formula": "O2", "share_of_atoms": 0.023}], "energy_above_that_mixture_meV_per_atom": -37}, "measured": ["Measured on Zn(CoO2)2 (Fd-3m): band gap 1.3 eV (film, x-ray photoemission and absorption with optical spectroscopy).", "Measured on ZnCo2O4 (Fd-3m): optical gap 2.26 eV (film, optical transmission)."], "structure": {"origin_choice": 2, "cell": {"a": 8.068}, "sites": [["Zn", "8a", 0.125, 0.125, 0.125], ["Co", "16d", 0.5, 0.5, 0.5], ["O", "32e", 0.2638, 0.2638, 0.2638]], "relaxed_in": "r²SCAN+U (U = 2.3 eV on Co)", "before_relaxation": {"source": "a guess, made by putting other elements into another crystal's structure, and relaxing or resizing it with learned potentials", "space_group": "I4_1/amd", "origin_choice": 2, "cell": {"a": 5.734, "c": 7.974}, "sites": [["Zn", "4a", 0, 0.75, 0.125], ["Co", "8d", 0, 0, 0.5], ["O", "16h", 0, 0.0301, 0.2621]]}}, "notes_on_the_results": {"notes": ["The hull is built from a list of measured and predicted phases of these elements, in the same method. Most of those were relaxed by a learned potential and then loosely by DFT, which in a few left the potential's cell as it was. Where a further search of such a phase's structure and magnetic order ended lower and lowers the hull, that result counts.", "The crystal's relaxation began in space group I4_1/amd with 14 atoms in the primitive cell, and ended within 0.03 Å of the higher symmetry of space group Fd-3m.", "Through its 4 O, Zn shares corners with 12 Co. Through its 6 O, Co shares edges with 6 Co, and corners with 6 Zn.", "Learned potentials relaxed some other structures of this formula and put them higher, and DFT didn't calculate them. The nearest are in space groups Imma and Cmcm, and are estimated to lie about 175 and 185 meV per atom higher.", "This is the lowest state found from five collinear starts. With the two compared states relaxed and with the full k-points, this state lies 601 meV per Co below parallel spins. Of the final runs with clear moments, the lowest is antiferromagnetic, with moments of up to 3.0 μB, and lies 591 meV per Co above the ground state.", "Occupations of the d shells' natural orbitals, out of 1 for each spin, with U = 2.3 eV on Co: Co, 0.99 × 3, 0.33 × 2 in both spins.", "A run that starts from free atoms' orbitals, with high parallel spins, ends instead in a metal with moments of 3.0 μB. That lies 330 meV per atom above the lowest state that a search of the orbitals finds, with both on a starting guess that a learned potential had relaxed and DFT hadn't.", "The band gap is indirect, from a point near k = (0.72, 0.72, 0) to a point near k = (0.92, 0, 0). The least direct gap lies at a point near k = (0.92, 0, 0). Here k is in the reciprocal axes of the conventional cell."]}, "run_times": {"relaxation_and_ground_state": ["The learned potential PET-OMat, first guess at the structure, which DFT may not use (14 atoms): 10 s on 4 vCPUs (AMD EPYC).", "r²SCAN+U single point, 12 runs (14 atoms): from 6 s (75 k-points, light settings) to 38 s (7×7×7 k-mesh, spin-polarised) on 4 vCPUs (AMD EPYC), summing to 4.2 min.", "r²SCAN+U single point, 2 runs (28 atoms, 64 k-points, spin-polarised, light settings): 34 to 35 s each on 16 vCPUs (AMD EPYC).", "r²SCAN+U search for the lowest filling of the orbitals, 2 runs (14 atoms, spin-polarised, light settings): 5.3 min (16 k-points) and 8.1 min (3×3×3 k-mesh) on 4 vCPUs (AMD EPYC).", "r²SCAN+U relaxation (14 atoms, 75 k-points, 6 steps): 14 s on 4 vCPUs (AMD EPYC).", "r²SCAN+U relaxation, 4 runs: from 8 s (14 atoms, 7×7×7 k-mesh, 2 steps) to 65 s (28 atoms, 32 k-points, spin-polarised, 8 steps) on 16 vCPUs (AMD EPYC), summing to 2.6 min.", "r²SCAN+U single point with band energies, 3 runs (14 atoms, 7×7×7 k-mesh): from 12 s (bands at 24 k-points) to 14 s (bands at 25 k-points) on 4 vCPUs (AMD EPYC), summing to 40 s.", "Together these used 2.3 vCPU-hours."]}}